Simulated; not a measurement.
{"formula": "COSCl2", "space_group": "P2_1/c", "property": "spin–orbit splittings at the band edges", "method": {"name": "r²SCAN with spin–orbit coupling", "program": "dft", "known_error": "In our tests on 11 semiconductors with no atom heavier than tellurium, r²SCAN's split-off energies were typically 5% under the measured ones (in Carrier and Wei, arXiv:cond-mat/0403409), while its gaps are usually too narrow, and its spin splittings have had only one test against measurement (Sakano et al., arXiv:1205.3005)."}, "notes": ["The bands, and so the gap, were made self-consistent with spin–orbit coupling, with no atom moved.", "The crystal has an inversion, which with time reversal keeps every level twofold, so no band's spins are split.", "Coordinates of k are in the reciprocal axes of the conventional cell.", "The remaining notes are on the crystal's structure and ground state.", "In a crystal of molecules, the gap in r²SCAN+rVV10 was typically 35 to 45% narrower than by G₀W₀ in our tests."], "values": {"r²SCAN_gap_without_the_coupling_eV": 3.29, "r²SCAN_gap_with_the_coupling_eV": 3.29, "valence_top_at": "near k = (0.13, 0.04, 0.46)", "conduction_bottom_at": "zone-boundary point k = (0.5, 0, 0)", "valence_spin_splitting_meV": 0, "valence_spin_splitting_coefficient_α_eV_Å": 0, "conduction_spin_splitting_meV": 0, "conduction_spin_splitting_coefficient_α_eV_Å": 0}, "structure": {"cell": {"a": 5.801, "b": 10.454, "c": 6.914, "beta": 97.01}, "sites": [["C", "4e", 0.0326, 0.1624, 0.2446], ["O", "4e", 0.0662, 0.2259, 0.7418], ["S", "4e", 0.2037, 0.57, 0.3505], ["Cl", "4e", 0.2379, 0.0489, 0.358], ["Cl", "4e", 0.4179, 0.7036, 0.4831]], "relaxed_in": "r²SCAN+rVV10", "starting_structure": "a measured one from the Crystallography Open Database"}, "ground_state": {"method": "r²SCAN+rVV10", "program": "dft", "energy_above_hull_meV_per_atom": 98, "magnetic_order": "none"}, "notes_on_the_results": {"notes": ["Without the coupling, neither edge is a threefold level that lies clear of the other bands, so no split-off energy is given.", "The remaining notes are on the crystal's structure and ground state.", "Its volume ends 6% smaller than in the measured structure from which it began. The calculation leaves out thermal and zero-point expansion."]}, "run_times": {"this_property": ["r²SCAN single point (20 atoms, 24 k-points): 10 s on 4 vCPUs (AMD EPYC).", "r²SCAN single point (20 atoms, 108 k-points): 8 s on 16 vCPUs (AMD EPYC).", "r²SCAN single point with band energies, 2 runs (20 atoms, 24 k-points): 6 s (bands at 37 k-points) and 11 s (bands at 81 k-points) on 16 vCPUs (AMD EPYC).", "r²SCAN+SOC single point with band energies (20 atoms, 24 k-points, with a search for the band edges over many further k-points): 13 s on 16 vCPUs (AMD EPYC).", "Together these used 11 vCPU-minutes."]}}